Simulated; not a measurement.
{"formula": "Cs4Ce3YS8", "space_group": "R-3m", "property": "refractive index and optical absorption", "method": {"name": "r²SCAN+rVV10 by independent particles, moved to HSE06's gap, without excitons, local fields, phonons or spin–orbit coupling", "program": "dft", "known_error": "We have no test on magnets, and in our tests on 54 other crystals with direct gaps over 1.2 eV, it missed the refractive index measured below the gap by 3% on average."}, "notes": ["Spin–orbit coupling, which is left out, splits a partly filled f shell, and may change the gap and this spectrum markedly.", "The onsets share the error of HSE06's gap. We have no test on such magnets, and in our tests on 44 magnetic insulators of 3d metals HSE06 missed the measured gap by 0.7 eV on average.", "The remaining notes are on the crystal's structure and ground state.", "r²SCAN leaves the 4f electron of trivalent Ce at the Fermi level, which can make an insulator a metal. A partly filled 4f shell has several states in r²SCAN, and a calculation can end in one that is up to 0.1 eV per atom above the lowest.", "Beside the open 4f shell of trivalent Ce, Eu or Yb, the gap in r²SCAN+rVV10 usually opens at the 4f levels, and was 4 to 8 times too narrow in our tests on five oxides.", "r²SCAN+rVV10 can choose the wrong magnetic order, or give one to a crystal that really has none."], "caution": "Some of these results are doubtful; see the notes after them.", "values": {"refractive_index_at_long_wavelengths": 2.01, "electronic_permittivity": 4.05, "refractive_index_at_589_nm": 2.07, "refractive_index_at_589_nm_by_polarisation": {"across c": 2.09, "along c": 2.02}, "birefringence_at_long_wavelengths": 0.061, "birefringence_at_589_nm": 0.072, "abbe_number": 23, "onset_of_direct_absorption_at_1_per_μm_eV": 2.98, "onset_above_band_gap_eV": 0.17, "onset_of_direct_absorption_at_10_per_μm_eV": 5.26, "direct_absorption_at_589_nm_per_μm": 0, "efficiency_of_an_ideal_solar_cell_0.5_μm_thick_by_direct_absorption_percent": 4.4}, "structure": {"cell": {"a": 8.417, "c": 24.092}, "sites": [["Cs", "3a", 0, 0, 0], ["Cs", "9e", 0.5, 0, 0], ["Ce", "9d", 0.5, 0, 0.5], ["Y", "3b", 0, 0, 0.5], ["S", "6c", 0, 0, 0.2295], ["S", "18h", 0.1621, 0.8379, 0.562]], "relaxed_in": "r²SCAN+rVV10", "starting_structure": "a calculated one from the Alexandria database"}, "ground_state": {"method": "r²SCAN+rVV10", "program": "dft", "energy_above_hull_meV_per_atom": 7, "magnetic_order": "ferrimagnetic", "kind_of_order_is_decided_in_this_method": false}, "notes_on_the_results": {"notes": ["Every transition is moved up by 2.18 eV, which makes the least direct gap 2.81 eV, as in HSE06. That is also its band gap. The calculated cell is nearly 4 copies of a smaller one, whose bands it folds together, so the least direct gap here may be an indirect gap of that smaller cell.", "The transition across r²SCAN+rVV10's least direct gap, at Γ in this cell's folded zone, is weak: its Kane energy 2|p|²/m is 0.04 eV, as a mean over polarisations (0.04 across c and 0.02 along c). That is summed over the 3 transitions within about 0.03 eV of the lowest. The first transition at that point whose mean Kane energy is 1 eV or more lies 2.27 eV higher.", "Some polarisation reaches 1 per μm at 2.93 eV, and at 3.54 eV all of them do, a spread of 0.60 eV. By axis, it is first reached at 2.95 eV across c and 3.20 eV along c. In between, the strongest absorption falls back to 1.6 per μm, at 3.50 eV.", "Up to 10 eV, the mean ε₂, smoothed by 0.1 eV, has peaks of 0.23 at 3.2 eV, 5.0 at 6.2 eV and 8.5 at 9.3 eV.", "The mean indices, the absorption, its onsets and the efficiency are from n and k averaged over the three principal polarisations, whose permittivities are the eigenvalues of the complex tensor. The electronic permittivity is the mean of those eigenvalues in the static limit, and so needn't be the mean index squared.", "Sunlight (AM1.5G) offers 3.0 mA/cm² above the band gap of 2.81 eV, of which a film 500 nm thick on a mirror, with no reflection at its front, absorbs 1.9. With only the radiative loss of a perfect absorber with that gap, a film's efficiency would be 4.4%. That is as uncertain as the absorption near the edge.", "The shift exceeds the gap that it corrects, so the strength of the absorption near the edge is uncertain. Where that absorption is strong, the index is uncertain too, even at long wavelengths. A first run for the spectrum, which isn't listed, settled in another electronic state. It was repeated from the ground state's saved density, and its time includes finding that density again. That density is from an SCF without the optical output, with a smearing of 0.05 eV, starting moments of up to 0.99 μB (the ground state's reach 0.99) and the setting mixing: {negative_modes: turned}. The listed iterations are the optical run's alone. In a magnet one shift for all transitions is crude, and those within an ion's own shell, which colour many such crystals, are missing. r²SCAN+rVV10 misplaces the f levels of Ce, so the transitions from or to them are unreliable.", "The order of its spins splits polarisations that the given structure makes alike, so the spread of the onsets is unsure, and the birefringence may owe something to that order.", "The remaining notes are on the crystal's structure and ground state.", "The magnetic order is undecided, since the lowest states are too close to rank with confidence.", "The magnetic order is in doubt, since the runs that ranked the orders may have filled the orbitals differently."]}, "run_times": {"this_property": ["HSE06 single point with band energies (16 atoms, 16 k-points, bands at 3 k-points, spin-polarised): 4.7 min on 16 vCPUs (AMD EPYC).", "r²SCAN+rVV10 single point with independent-particle optics, 2 runs (16 atoms, 128 k-points, spin-polarised): 1.7 min (1 k-point for the optics, 67 empty bands) and 95 min (127 empty bands, k·p interpolation between the k-points) on 16 vCPUs.", "Together these used 27 vCPU-hours."]}}